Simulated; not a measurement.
{"formula": "Tl2Cr3O12", "space_group": "Pbcn", "property": "spin–orbit splittings at the band edges", "method": {"name": "r²SCAN with spin–orbit coupling", "program": "dft", "known_error": "In our tests on 11 semiconductors with no atom heavier than tellurium, r²SCAN's split-off energies were typically 5% under the measured ones (in Carrier and Wei, arXiv:cond-mat/0403409), while its gaps are usually too narrow, and its spin splittings have had only one test against measurement (Sakano et al., arXiv:1205.3005)."}, "notes": ["The bands, and so the gap, were made self-consistent with spin–orbit coupling, with no atom moved.", "The crystal has an inversion, which with time reversal keeps every level twofold, so no band's spins are split.", "The remaining notes are on the crystal's structure and ground state.", "The gap in r²SCAN is typically 20 to 30% too narrow, by our tests."], "values": {"r²SCAN_gap_without_the_coupling_eV": 2.15, "r²SCAN_gap_with_the_coupling_eV": 2.15, "valence_top_at": "Γ", "conduction_bottom_at": "Γ", "valence_spin_splitting_meV": 0, "valence_spin_splitting_coefficient_α_eV_Å": 0, "conduction_spin_splitting_meV": 0, "conduction_spin_splitting_coefficient_α_eV_Å": 0}, "structure": {"cell": {"a": 12.932, "b": 8.74, "c": 8.787}, "sites": [["Tl", "8d", 0.0931, 0.2472, 0.1034], ["Cr", "4c", 0, 0.6075, 0.25], ["Cr", "8d", 0.1679, 0.1168, 0.4701], ["O", "8d", 0.072, 0.2811, 0.8577], ["O", "8d", 0.0735, 0.5, 0.6431], ["O", "8d", 0.0834, 0.2218, 0.3583], ["O", "8d", 0.0996, 0.0056, 0.583], ["O", "8d", 0.2386, 0.2326, 0.5765], ["O", "8d", 0.2392, 0.0179, 0.3652]], "relaxed_in": "r²SCAN", "starting_structure": "a measured one from the Crystallography Open Database"}, "ground_state": {"method": "r²SCAN", "program": "dft", "energy_above_hull_meV_per_atom": 15, "magnetic_order": "none"}, "notes_on_the_results": {"notes": ["Without the coupling, neither edge is a threefold level that lies clear of the other bands, so no split-off energy is given."]}, "run_times": {"this_property": ["r²SCAN+SOC single point with band energies (68 atoms, 18 k-points, with a search for the band edges over many further k-points): 64 s on 16 vCPUs (AMD EPYC)."]}}